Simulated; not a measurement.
{"formula": "KNaAs3", "space_group": "Fmmm", "property": "band gap", "method": {"name": "HSE06, without phonons or spin–orbit coupling, but for the values that name the coupling", "program": "dft", "known_error": "In our tests on 27 semiconductors to which it gave under 1 eV, HSE06 missed the measured gap by 0.2 eV on average."}, "notes": ["The change that spin–orbit coupling makes to the gap is from HSE06 made self-consistent with it.", "Coordinates of k are in the reciprocal axes of the conventional cell."], "values": {"band_gap_eV": 0.32, "gap_type": "indirect", "valence_top_at": "zone-boundary point k = (1, 0, 0)", "conduction_bottom_at": "zone-boundary point k = (0, 1, 0)", "least_direct_gap_eV": 0.64, "least_direct_gap_at": "Γ", "band_gap_with_spin_orbit_eV": 0.32, "least_direct_gap_with_spin_orbit_eV": 0.62}, "structure": {"cell": {"a": 8.908, "b": 9.316, "c": 12.985}, "sites": [["K", "8h", 0, 0.2346, 0], ["Na", "8f", 0.25, 0.25, 0.25], ["As", "8i", 0, 0, 0.3112], ["As", "16n", 0.2299, 0, 0.408]], "relaxed_in": "r²SCAN+rVV10", "starting_structure": "a calculated one from the Open Quantum Materials Database"}, "ground_state": {"method": "r²SCAN+rVV10", "program": "dft", "energy_above_hull_meV_per_atom": 23, "band_gap_eV": 0.14, "magnetic_order": "none"}, "run_times": {"this_property": ["HSE06 single point with band energies, 4 runs (10 atoms, bands at 4 k-points): from 22 s (3×3×3 k-mesh) to 68 s (75 k-points) on 16 vCPUs (Intel Xeon), summing to 2.5 min.", "r²SCAN+SOC single point with band energies (10 atoms, 4×4×4 k-mesh, with a search for the band edges over many further k-points): 13 s on 16 vCPUs (Intel Xeon).", "HSE06+SOC single point with band energies, 2 runs (10 atoms, 3×3×3 k-mesh): 2.1 min (bands at 2 k-points) and 3.2 min (bands at 4 k-points) on 16 vCPUs (Intel Xeon).", "r²SCAN single point, 2 runs (10 atoms): 7 s (32 k-points) and 13 s (147 k-points) on 4 vCPUs (Intel Xeon).", "r²SCAN single point with band energies (10 atoms, 96 k-points, bands at 95 k-points): 9 s on 16 vCPUs (Intel Xeon).", "r²SCAN single point with band energies (10 atoms, 96 k-points, bands at 12 k-points): 12 s on 4 vCPUs (Intel Xeon).", "Together these used 2.2 vCPU-hours."]}}